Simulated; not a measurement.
{"formula": "La2ZnMnO6", "space_group": "P2_1/c", "property": "band gap and magnetic moments under pressure", "method": {"name": "r²SCAN+U (U = 1.7 eV on Mn), from cells of slightly less and more volume with the shape and atoms relaxed, at 0 K", "program": "dft", "known_error": "In our tests of r²SCAN on nine mostly stiff crystals without moments, the gap's dE/d ln V was on average 1.0 eV from the measured one and its dE/dP 7 meV per GPa, though a soft crystal's error per GPa can be many times that, and those tests say nothing of a magnet's slopes."}, "notes": ["The remaining notes are on the crystal's structure and ground state.", "In our tests on oxides, the gap in r²SCAN with a U missed measured ones by 0.5 eV on average, and was about as often too wide as too narrow.", "r²SCAN+U can choose the wrong magnetic order, or give one to a crystal that really has none."], "structure": {"cell": {"a": 5.529, "b": 5.511, "c": 9.534, "beta": 125.23}, "sites": [["La", "4e", 0.2557, 0.0271, 0.7499], ["Zn", "2a", 0, 0, 0], ["Mn", "2d", 0.5, 0, 0.5], ["O", "4e", 0.1892, 0.0113, 0.2607], ["O", "4e", 0.2712, 0.7121, 0.038], ["O", "4e", 0.3288, 0.2305, 0.0388]], "relaxed_in": "r²SCAN+U (U = 1.7 eV on Mn)", "starting_structure": "a guess, made by putting other elements into another crystal's structure, and relaxing or resizing it with learned potentials"}, "values": {"gap_slope_with_pressure_meV_per_GPa": 20.7, "gap_slope_with_log_volume_eV": -3.37, "least_direct_gap_slope_with_log_volume_eV": -3.2, "log_moment_slope_with_log_volume": 0.42, "hydrostatic_bulk_modulus_GPa": 163}, "ground_state": {"method": "r²SCAN+U", "program": "dft", "energy_above_hull_meV_per_atom": 0, "band_gap_eV": 2.38, "magnetic_order": "antiferromagnetic"}, "notes_on_the_results": {"notes": ["With 2% less and more volume (steps of 0.02 in ln V), and the shape and atoms relaxed, in the same magnetic order, the pressure changes by +3.40 and −3.10 GPa, which is a bulk modulus of 163 GPa. Each 1% of volume changes a by 0.22%, b by 0.44% and c by 0.30%, and the angles too.", "The r²SCAN+U gap changes by +66 meV when squeezed and by −68 meV when stretched, so dE/d ln V is −3.37 eV and dE/dP is 20.7 meV per GPa.", "The least direct gap changes by +62 meV when squeezed and by −66 meV when stretched, so its dE/d ln V is −3.20 eV and its dE/dP is 19.7 meV per GPa.", "The integral of the spin density's size, which is 0.35 μB per atom, changes by −0.80% when squeezed and by +0.86% when stretched, so d ln m/d ln V is 0.42."]}, "run_times": {"this_property": ["r²SCAN+U relaxation in a fixed cell, 7 runs (40 atoms, 90 k-points, spin-polarised): from 98 s (2 steps) to 4.4 min (4 steps) on 16 vCPUs, summing to 19 min.", "r²SCAN+U single point with band energies, 3 runs (40 atoms, 90 k-points, bands at 70 k-points, spin-polarised): 2.7 to 5.9 min each on 16 vCPUs, summing to 12 min.", "Together these used 8.4 vCPU-hours."]}}